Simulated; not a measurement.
{"material": "amorphous Fe₅₇B₂₀Hf₁₃Zr₁₀", "nominal_atomic_percent": {"B": 20.0, "Fe": 57.0, "Hf": 13.0, "Zr": 10.0}, "how_its_cells_were_made": "The learned potential PET-OMat-S 1.0 cooled 4 melts of about 100 atoms (starting temperature 3600 to 4400 K) at 98 to 120 K/ps, with its pressure corrected to DFT's, to 45% of their starting temperature, and then to 300 K in a few ps. VASP, in r²SCAN at one k-point, with collinear spin from a ferromagnetic start, then relaxed each glass's atoms and volume at 0 K. So fast a quench leaves more disorder than a real glass has, and the composition may really crystallise or unmix.", "cell": "Number 4 of 4. One cell's values scatter about the glass's.", "atoms_in_the_cell": {"B": 20, "Fe": 57, "Hf": 13, "Zr": 10}, "structure": {"method": "A learned potential's quench, relaxed in r²SCAN by VASP.", "cubic_cell_side_angstrom": 10.828, "positions_angstrom": {"B": [[6.79, 1.12, 1.85], [3.09, 2.2, 5.15], [5.35, 0.01, 6.38], [3.45, 2.23, 8.96], [5.14, 9.87, 4.87], [3.51, 5.83, 4.33], [1.75, 8.7, 2.65], [1.91, 9.48, 6.18], [9.02, 4.97, 5.3], [4.64, 3.65, 1.73], [6.71, 1.73, 3.56], [10.02, 10.2, 7.41], [2.31, 7.74, 9.85], [4.42, 7.0, 1.29], [0.95, 10.27, 7.58], [6.37, 3.02, 7.69], [8.65, 2.35, 9.36], [8.61, 5.49, 8.08], [2.65, 9.48, 10.2], [7.24, 10.16, 1.41]], "Fe": [[6.63, 8.4, 4.11], [1.09, 8.52, 4.52], [9.46, 10.08, 1.01], [2.35, 7.58, 1.06], [2.11, 4.33, 4.57], [7.23, 4.32, 8.99], [4.73, 1.59, 2.11], [5.67, 10.39, 2.94], [8.15, 3.65, 0.22], [5.93, 6.1, 3.04], [9.74, 4.14, 9.17], [6.6, 3.29, 1.94], [2.4, 7.12, 5.82], [1.85, 0.62, 9.18], [1.56, 4.89, 1.34], [3.48, 5.05, 6.45], [8.09, 5.4, 1.98], [8.48, 3.39, 7.1], [0.36, 10.74, 5.6], [6.96, 0.03, 4.99], [8.88, 6.81, 6.57], [4.52, 6.87, 7.63], [6.85, 6.71, 8.59], [1.08, 2.19, 5.05], [10.55, 6.6, 4.82], [8.01, 0.99, 0.19], [3.81, 9.6, 1.31], [8.88, 8.63, 8.0], [10.48, 6.35, 8.46], [10.17, 4.75, 0.65], [8.32, 0.04, 3.0], [6.03, 8.3, 1.49], [0.78, 6.42, 10.46], [4.51, 4.32, 8.62], [0.06, 1.29, 2.98], [3.62, 5.38, 2.23], [7.67, 3.96, 4.0], [3.27, 5.87, 10.45], [9.5, 0.16, 9.38], [4.79, 1.18, 4.75], [10.65, 9.83, 3.11], [6.69, 2.35, 5.72], [5.56, 10.73, 0.4], [3.9, 9.09, 6.24], [3.47, 3.48, 0.13], [8.19, 6.5, 4.11], [4.66, 2.15, 7.04], [2.11, 6.49, 8.22], [1.74, 6.5, 3.37], [8.68, 2.36, 2.29], [8.18, 8.34, 2.23], [5.05, 6.78, 5.34], [0.3, 8.14, 6.91], [2.47, 2.97, 7.05], [2.49, 8.96, 8.12], [2.58, 0.61, 6.73], [3.33, 1.09, 0.15]], "Hf": [[4.46, 10.73, 8.65], [3.98, 8.08, 3.47], [5.83, 5.34, 0.27], [2.63, 10.74, 3.98], [10.45, 4.24, 3.33], [8.66, 6.61, 10.43], [1.3, 10.51, 1.13], [1.6, 4.02, 9.34], [7.55, 0.72, 7.61], [10.53, 7.31, 2.05], [7.4, 9.41, 9.93], [2.37, 2.64, 2.53], [6.47, 8.71, 6.86]], "Zr": [[9.14, 1.8, 4.97], [0.3, 4.71, 6.54], [5.83, 2.3, 10.1], [9.06, 9.2, 5.17], [0.19, 8.9, 9.65], [4.71, 8.06, 9.95], [10.62, 2.17, 0.29], [4.89, 3.74, 4.19], [10.71, 1.78, 7.73], [6.67, 5.17, 6.35]]}}, "density": {"method": "The volume that VASP's r²SCAN gave after the learned potential's quench.", "known_error": "Against 31 measured amorphous metals it was 3% high on average, and its root-mean-square error in a change was 9%.", "g_per_cm3": 8.67}}